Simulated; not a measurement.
{"formula": "Ra3P6O6N8", "space_group": "P-3", "property": "refractive index and optical absorption", "method": {"name": "r²SCAN by independent particles, moved to HSE06's gap, without excitons, local fields, phonons or spin–orbit coupling", "program": "dft", "known_error": "In our tests on 54 crystals with direct gaps over 1.2 eV, it missed the refractive index measured below the gap by 3% on average, while Abbe numbers were about a quarter too high, and absorption near the edge was often only half the measured."}, "notes": ["The remaining notes are on the crystal's structure and ground state.", "Nearly all the compounds of Ra from which the hull is built are copies of like elements' compounds, so a missing competing phase is likelier than usual.", "The gap in r²SCAN is typically 20 to 30% too narrow, by our tests."], "values": {"refractive_index_at_long_wavelengths": 1.87, "electronic_permittivity": 3.51, "refractive_index_at_589_nm": 1.9, "refractive_index_at_589_nm_by_polarisation": {"across c": 1.9, "along c": 1.89}, "birefringence_at_long_wavelengths": 0.004, "birefringence_at_589_nm": 0.006, "abbe_number": 55, "onset_of_direct_absorption_at_1_per_μm_eV": 6.47, "onset_above_band_gap_eV": 0.59, "onset_of_direct_absorption_at_10_per_μm_eV": 7.12, "direct_absorption_at_589_nm_per_μm": 0, "efficiency_of_an_ideal_solar_cell_0.5_μm_thick_by_direct_absorption_percent": 0.0}, "structure": {"cell": {"a": 7.469, "c": 6.521}, "sites": [["Ra", "1a", 0, 0, 0], ["Ra", "2d", "1/3", "2/3", 0.1142], ["P", "6g", 0.1771, 0.4012, 0.5989], ["O", "6g", 0.0802, 0.3697, 0.8119], ["N", "2d", "1/3", "2/3", 0.5689], ["N", "6g", 0.0213, 0.328, 0.4064]], "relaxed_in": "r²SCAN", "starting_structure": "a guess, made by putting other elements into another crystal's structure, with its cell estimated from like compounds, by learned potentials and a fit to DFT's volumes"}, "ground_state": {"method": "r²SCAN", "program": "dft", "energy_above_hull_meV_per_atom": 0, "magnetic_order": "none"}, "notes_on_the_results": {"notes": ["Every transition is moved up by 0.84 eV, which makes the least direct gap 5.88 eV, as in HSE06. That is also its band gap.", "The transition across r²SCAN's least direct gap, at Γ, is forbidden or nearly so: its Kane energy 2|p|²/m is under 0.01 eV. The first transition at that point whose mean Kane energy is 1 eV or more lies 0.56 eV higher.", "Direct absorption that is under 1 per μm, but can still matter in a thick piece, begins at the least direct gap of 5.88 eV.", "Some polarisation reaches 1 per μm at 6.45 eV, and at 6.93 eV all of them do, a spread of 0.48 eV. By axis, it is first reached at 6.45 eV across c and 6.93 eV along c.", "Up to 13 eV, the mean ε₂, smoothed by 0.1 eV, has peaks of 4.4 at 8.6 eV, 4.3 at 10.5 eV and 4.1 at 12.2 eV.", "The onsets share the error of HSE06's gap. In our tests on crystals other than halides to which it gave 4 to 6 eV, HSE06 missed 14 measured band gaps by 0.4 eV on average, nearly always too narrow, and 28 edges of absorption by as much, either way."]}, "run_times": {"this_property": ["HSE06 single point with band energies (23 atoms, 18 k-points, bands at 3 k-points): 35 s on 16 vCPUs (Intel Xeon).", "r²SCAN single point with independent-particle optics, 2 runs (23 atoms, 80 k-points): 48 s (1 k-point for the optics, 59 empty bands) and 26 min (83 empty bands, k·p interpolation between the k-points) on 4 vCPUs (Intel Xeon).", "Together these used 1.9 vCPU-hours."]}}